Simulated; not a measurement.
{"series": "Ions by the loss of X from Sb(tBu)X2, in the gas", "what_changes": "the ligand X", "about": "These values are gathered from the members' own records, and the series may have further members that aren't given here. A pair of members is compared in the methods that have both. The methods disagree on it if two put it in opposite orders, each by more than any stated margin, and it's otherwise too close to tell if one is within that margin. Signs are counted likewise. A percentage is null where the mean size is within the margin. Agreement between methods doesn't show that they're right.", "quantities": [{"quantity": "the threshold at 0 K of dissociative attachment, with the electron on what is lost, in eV", "methods_and_checks": ["A threshold is the least energy that an electron has to bring for the parts at rest, with no barrier or resonance calculated, and a negative one means that the step gives out energy. Single points in PySCF, in a triple-zeta basis with diffuse functions (quadruple zeta for CCSD(T)), on ωB97X-D3(BJ) structures, with a shared spin–orbit shift and, unless the value is vertical, zero-point energy. A member may never have been made. Each ion has the lowest form that any start reached. Other isomers weren't searched for, and may lie lower. Thresholds of attachment aren't checked against measurements."], "members": [{"member": "e⁻ + SbH2(tBu) → SbH(tBu) + H⁻ (X = H)", "ωB97M-V": 2.04, "PBE0-D3(BJ)": 2.14, "r²SCAN-D4": 2.06, "B2GP-PLYP-D3(BJ)": 2.22, "CCSD(T)": 2.08}, {"member": "e⁻ + SbMe2(tBu) → SbMe(tBu) + CH3⁻ (X = Me)", "ωB97M-V": 2.48, "PBE0-D3(BJ)": 2.55, "r²SCAN-D4": 2.43, "B2GP-PLYP-D3(BJ)": 2.51, "CCSD(T)": 2.46}, {"member": "e⁻ + Sb(tBu)Cl2 → Sb(tBu)Cl + Cl⁻ (X = Cl)", "ωB97M-V": -0.09, "PBE0-D3(BJ)": -0.03, "r²SCAN-D4": -0.07, "B2GP-PLYP-D3(BJ)": -0.04, "CCSD(T)": -0.04}], "agreement": {"margin": 0.05, "all methods": {"on_each_member's_sign": {"agree": 2, "disagree": 0, "too_close_to_tell": 1}, "on_each_pair's_order": {"agree": 3, "disagree": 0}}, "PBE0-D3(BJ) against ωB97M-V": {"on_each_member's_sign": {"agree": 2, "disagree": 0, "too_close_to_tell": 1}, "on_each_pair's_order": {"agree": 3, "disagree": 0}, "mean_difference": 0.0767, "mean_absolute_difference_as_percent_of_the_mean_size": 5.0, "mean_absolute_difference_in_changes_between_members_as_percent_of_their_mean_size": 1.6}, "r²SCAN-D4 against ωB97M-V": {"on_each_member's_sign": {"agree": 3, "disagree": 0}, "on_each_pair's_order": {"agree": 3, "disagree": 0}, "mean_difference": -0.00333, "mean_absolute_difference_as_percent_of_the_mean_size": 2.0, "mean_absolute_difference_in_changes_between_members_as_percent_of_their_mean_size": 2.7}, "B2GP-PLYP-D3(BJ) against ωB97M-V": {"on_each_member's_sign": {"agree": 2, "disagree": 0, "too_close_to_tell": 1}, "on_each_pair's_order": {"agree": 3, "disagree": 0}, "mean_difference": 0.0867, "mean_absolute_difference_as_percent_of_the_mean_size": 5.6, "mean_absolute_difference_in_changes_between_members_as_percent_of_their_mean_size": 5.8}, "CCSD(T) against ωB97M-V": {"on_each_member's_sign": {"agree": 2, "disagree": 0, "too_close_to_tell": 1}, "on_each_pair's_order": {"agree": 3, "disagree": 0}, "mean_difference": 0.0233, "mean_absolute_difference_as_percent_of_the_mean_size": 2.4, "mean_absolute_difference_in_changes_between_members_as_percent_of_their_mean_size": 2.7}}}, {"quantity": "the threshold at 0 K of dissociative ionisation, in eV", "methods_and_checks": ["A threshold is the least energy that an electron has to bring for the parts at rest, with no barrier or resonance calculated, and a negative one means that the step gives out energy. Single points in PySCF, in a triple-zeta basis with diffuse functions (quadruple zeta for CCSD(T)), on ωB97X-D3(BJ) structures, with a shared spin–orbit shift and, unless the value is vertical, zero-point energy. A member may never have been made. Each ion has the lowest form that any start reached. Other isomers weren't searched for, and may lie lower. The check that follows covers only the members that are marked as within it. On 16 measured thresholds of dissociative ionisation (of halomethanes, three hydrides and three carbonyls), ωB97M-V is off by a mean of 0.25 eV (2.1%), which passes the limit of 3% that was set beforehand, as do its trends."], "members": [{"member": "e⁻ + SbH2(tBu) → SbH(tBu)⁺ (rearranged) + H + 2 e⁻ (X = H)", "note": "SbH(tBu)⁺ has 1 new Sb–C contact at a bonding distance (2.46 Å). So this value isn't comparable with an intact ion's.", "ωB97M-V": 10.33, "PBE0-D3(BJ)": 10.21, "r²SCAN-D4": 10.3, "B2GP-PLYP-D3(BJ)": 10.26, "CCSD(T)": 10.38}, {"member": "e⁻ + SbMe2(tBu) → SbMe(tBu)⁺ + CH3 + 2 e⁻ (X = Me)", "ωB97M-V": 9.7, "PBE0-D3(BJ)": 9.61, "r²SCAN-D4": 9.5, "B2GP-PLYP-D3(BJ)": 9.64, "CCSD(T)": 9.74}, {"member": "e⁻ + Sb(tBu)Cl2 → Sb(tBu)Cl⁺ + Cl + 2 e⁻ (X = Cl)", "ωB97M-V": 11.11, "PBE0-D3(BJ)": 11.07, "r²SCAN-D4": 11.11, "B2GP-PLYP-D3(BJ)": 11.08, "CCSD(T)": 11.13}], "agreement": {"margin": 0.05, "all methods": {"on_each_member's_sign": {"agree": 3, "disagree": 0}, "on_each_pair's_order": {"agree": 3, "disagree": 0}}, "PBE0-D3(BJ) against ωB97M-V": {"on_each_member's_sign": {"agree": 3, "disagree": 0}, "on_each_pair's_order": {"agree": 3, "disagree": 0}, "mean_difference": -0.0833, "mean_absolute_difference_as_percent_of_the_mean_size": 0.8, "mean_absolute_difference_in_changes_between_members_as_percent_of_their_mean_size": 5.7}, "r²SCAN-D4 against ωB97M-V": {"on_each_member's_sign": {"agree": 3, "disagree": 0}, "on_each_pair's_order": {"agree": 3, "disagree": 0}, "mean_difference": -0.0767, "mean_absolute_difference_as_percent_of_the_mean_size": 0.7, "mean_absolute_difference_in_changes_between_members_as_percent_of_their_mean_size": 14.2}, "B2GP-PLYP-D3(BJ) against ωB97M-V": {"on_each_member's_sign": {"agree": 3, "disagree": 0}, "on_each_pair's_order": {"agree": 3, "disagree": 0}, "mean_difference": -0.0533, "mean_absolute_difference_as_percent_of_the_mean_size": 0.5, "mean_absolute_difference_in_changes_between_members_as_percent_of_their_mean_size": 2.8}, "CCSD(T) against ωB97M-V": {"on_each_member's_sign": {"agree": 3, "disagree": 0}, "on_each_pair's_order": {"agree": 3, "disagree": 0}, "mean_difference": 0.0367, "mean_absolute_difference_as_percent_of_the_mean_size": 0.4, "mean_absolute_difference_in_changes_between_members_as_percent_of_their_mean_size": 2.1}}}, {"quantity": "the threshold at 0 K of dissociative attachment, with the electron on what remains, in eV", "methods_and_checks": ["A threshold is the least energy that an electron has to bring for the parts at rest, with no barrier or resonance calculated, and a negative one means that the step gives out energy. Single points in PySCF, in a triple-zeta basis with diffuse functions (quadruple zeta for CCSD(T)), on ωB97X-D3(BJ) structures, with a shared spin–orbit shift and, unless the value is vertical, zero-point energy. A member may never have been made. Each ion has the lowest form that any start reached. Other isomers weren't searched for, and may lie lower. Thresholds of attachment aren't checked against measurements."], "members": [{"member": "e⁻ + SbH2(tBu) → SbH(tBu)⁻ + H (X = H)", "ωB97M-V": 1.58, "PBE0-D3(BJ)": 1.56, "r²SCAN-D4": 1.58, "B2GP-PLYP-D3(BJ)": 1.57, "CCSD(T)": 1.53}, {"member": "e⁻ + SbMe2(tBu) → SbMe(tBu)⁻ + CH3 (X = Me)", "ωB97M-V": 1.52, "PBE0-D3(BJ)": 1.53, "r²SCAN-D4": 1.36, "B2GP-PLYP-D3(BJ)": 1.5, "CCSD(T)": 1.44}, {"member": "e⁻ + Sb(tBu)Cl2 → Sb(tBu)Cl⁻ + Cl (X = Cl)", "ωB97M-V": 1.99, "PBE0-D3(BJ)": 2.08, "r²SCAN-D4": 2.11, "B2GP-PLYP-D3(BJ)": 2.02, "CCSD(T)": 1.93}], "agreement": {"margin": 0.05, "all methods": {"on_each_member's_sign": {"agree": 3, "disagree": 0}, "on_each_pair's_order": {"agree": 2, "disagree": 0, "too_close_to_tell": 1}}, "PBE0-D3(BJ) against ωB97M-V": {"on_each_member's_sign": {"agree": 3, "disagree": 0}, "on_each_pair's_order": {"agree": 2, "disagree": 0, "too_close_to_tell": 1}, "mean_difference": 0.0267, "mean_absolute_difference_as_percent_of_the_mean_size": 2.4, "mean_absolute_difference_in_changes_between_members_as_percent_of_their_mean_size": 23.4}, "r²SCAN-D4 against ωB97M-V": {"on_each_member's_sign": {"agree": 3, "disagree": 0}, "on_each_pair's_order": {"agree": 3, "disagree": 0}, "mean_difference": -0.0133, "mean_absolute_difference_as_percent_of_the_mean_size": 5.5, "mean_absolute_difference_in_changes_between_members_as_percent_of_their_mean_size": 59.6}, "B2GP-PLYP-D3(BJ) against ωB97M-V": {"on_each_member's_sign": {"agree": 3, "disagree": 0}, "on_each_pair's_order": {"agree": 3, "disagree": 0}, "mean_difference": 0.0, "mean_absolute_difference_as_percent_of_the_mean_size": 1.2, "mean_absolute_difference_in_changes_between_members_as_percent_of_their_mean_size": 10.6}, "CCSD(T) against ωB97M-V": {"on_each_member's_sign": {"agree": 3, "disagree": 0}, "on_each_pair's_order": {"agree": 3, "disagree": 0}, "mean_difference": -0.0633, "mean_absolute_difference_as_percent_of_the_mean_size": 3.7, "mean_absolute_difference_in_changes_between_members_as_percent_of_their_mean_size": 6.4}}}]}